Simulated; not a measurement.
{"formula": "Zr3Sn", "space_group": "Pmmn", "property": "optical response and colour of a metal", "method": {"name": "r²SCAN", "program": "dft", "known_error": "In our tests on 21 metals, its reflectance near 633 nm missed the measured one by 4 percentage points in the median, but by 19 to 28 in copper, TiN and AuAl₂, and in an earlier test by 38 in VN."}, "notes": ["The spectrum is that of independent particles, without local fields or spin–orbit coupling. The free electrons' damping isn't calculated, but taken as 0.1 eV. The transitions between bands are smeared by 0.1 eV, and their lifetimes, which would smooth peaks and dips, are left out.", "A reflectance is a flat surface's at normal incidence, and the colour is that of its mirror reflection in daylight. They and ε are means over polarisations. The film is free-standing and has that mean ε, and the sunlight is AM1.5G. The sphere is far smaller than the wavelength, and a value for a range is a mean over photon energy.", "The lowest plasmon is taken as the first energy at which ε₁ rises through zero with an ε₂ under 2, or under 5 if that zero is sharp. The strongest peak of energy loss can lie far higher. Over 8 eV ε₁ often grazes zero, so the plasmon can be many eV wide, and another zero could have counted. Its energy hasn't been tested against measurement."], "caution": "The crystal's structure or ground state is in some doubt; see the notes after the results.", "structure": {"origin_choice": 2, "cell": {"a": 5.14, "b": 6.106, "c": 5.715}, "sites": [["Zr", "2a", 0.25, 0.25, 0.1341], ["Zr", "4e", 0.25, 0.0008, 0.6478], ["Sn", "2b", 0.25, 0.75, 0.1643]], "relaxed_in": "r²SCAN", "starting_structure": "a calculated one from the Alexandria database"}, "values": {"unscreened_plasma_energy_of_free_electrons_eV": 2.79, "least_unscreened_plasma_energy_over_polarisations_eV": 2.6, "polarisation_of_plasmon_and_onset": "along b", "lowest_plasmon_eV": 15.89, "interband_onset_eV": null, "reflectance_percent": {"450 nm": 51, "550 nm": 54, "633 nm": 54, "650 nm": 54}, "permittivity_at_633_nm": {"ε1": 2.5, "ε2": 23}, "interband_ε2": {"0.5 eV": 75, "0.75 eV": 55, "1 eV": 37, "1.25 eV": 29, "1.5 eV": 24, "2 eV": 23, "3 eV": 15, "5 eV": 9.2}, "colour_CIELAB": {"L*": 78, "a*": -1, "b*": 2, "C*": 2}, "sunlight_absorbed_by_an_opaque_piece_percent": 43, "daylight_through_a_10_nm_film_percent": 21, "width_of_hyperbolic_range_eV": 0.0, "absorption_of_a_small_sphere_in_water_um2_per_um3": {"400 to 700 nm": 14, "700 to 1350 nm": 5.1}, "mean_interband_ε2_from_800_to_2500_nm": 41}, "ground_state": {"method": "r²SCAN", "program": "dft", "energy_above_hull_meV_per_atom": 46, "magnetic_order": "none"}, "notes_on_the_results": {"notes": ["The free electrons' plasma energy is 2.79 eV (2.6 along a, 3.1 along b and 2.7 along c). The plasmon is given for light polarised along b, where the crystal conducts best. That polarisation's ε₁ first rises through zero at 0.36 eV, but with an ε₂ of 86 that is too damped to count as a plasmon. The lowest zero that is sharp, or has little loss, is the plasmon at 15.89 eV.", "For light polarised along b, the ε₂ of the transitions between bands is already over 1 at 0.3 eV, the lowest energy that is looked at, so no onset is given. A clear window, in which it stays under 1 just above the plasmon, is looked for only where the plasmon lies under 5 eV.", "At 633 nm, by axis, ε is 4.4 + 23i along a, 3.4 + 21i along b and −0.22 + 25i along c. Depending on the polarisation, it reflects 54% along a, 52% along b and 58% along c, a contrast of 6 points.", "The absorption of a small sphere of it in water has no strong, clear peak between 0.5 and 5 eV, but rises to 58 μm² per μm³ by 5 eV. The sphere's plasmon needs ε₁ near −3.5 and a small ε₂.", "From 0.3 eV, the lowest energy that is looked at, to 1.56 eV, ε₁ is negative for one polarisation and positive for another, and that is the widest of several such stretches. But to count as hyperbolic it has to be larger in size than ε₂ in both, and no such range is 0.05 eV wide. Within that stretch it comes nearest at 1.32 eV, where ε is 6.0 + 26i along a, −5.3 + 27i along b and 0.84 + 29i along c.", "The remaining notes are on the crystal's structure and ground state.", "Another structure of this formula, one from the Materials Project in space group Pm-3n, lies 21 meV per atom below the crystal."]}, "run_times": {"this_property": ["r²SCAN single point with independent-particle optics (8 atoms, 336 k-points, 168-point k-mesh for the optics, 132 bands, k·p interpolation between the k-points): 2.1 min on 4 vCPUs (Intel Xeon)."]}}